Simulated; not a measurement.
{"formula": "YAuZn", "space_group": "Pnma", "property": "relaxed structure and formation energy", "method": {"name": "r²SCAN", "program": "our DFT code", "known_error": "On alloys and other crystals with few anions or none in our tests, it missed measured formation enthalpies by 0.05 eV per atom and volumes by 1.5% on average. Its competing phases and elements may have used any of our builds. Put on one zero, their energies agreed within 0.13 meV per atom in nine of ten, but about one magnetic run in fifty ended in another state."}, "notes": ["A learned potential took the relaxation's first steps, and DFT finished it. No distortion of lower symmetry was looked for, except any that an order of spins or orbitals brings, so the crystal may be unstable against one.", "The values with spin–orbit coupling rest on a further run, with no atom moved. All the others leave it out. In our tests on six compounds, our DFT code and VASP differed by 0.01 eV per atom on average in the coupling's effect on the formation energy.", "The hull is built from a list of measured and predicted phases of these elements, in the same method. Most of those were relaxed by a learned potential and then loosely by DFT, which in a few left the potential's cell as it was.", "In our tests the cohesive energies of 22 transition metals missed by 0.4 eV per atom on average, and a compound carries its elements' errors in proportion.", "The states at the Fermi level are averaged over about 0.1 eV.", "The formation energy is relative to hcp Y (ferromagnetic in r²SCAN, unlike the real metal; the moments lower that metal by about 40 meV per Y atom), fcc Au and hcp Zn."], "values": {"formation_energy_eV_per_atom": -0.75, "energy_above_hull_meV_per_atom": 0, "cohesive_energy_eV_per_atom": 3.75, "band_gap_eV": 0.0, "states_at_fermi_level_per_eV_per_atom": 0.61, "unenhanced_sommerfeld_coefficient_mJ_per_K2_per_mol_of_atoms": 1.43, "density_g_per_cm3": 9.58, "volume_Å3_per_atom": 20.29, "magnetic_order": "none", "formation_energy_with_spin_orbit_eV_per_atom": -0.782, "band_gap_with_spin_orbit_eV": 0.0, "states_at_fermi_level_with_spin_orbit_per_eV_per_atom": 0.56, "dimensions_of_bonding": 3, "is_polar": false, "nearest_neighbours_Å": {"Au–Zn": 2.62, "Y–Au": 3.01}, "neighbours": {"Y": "6 Au at 3.01 to 3.33 Å, 6 Zn at 3.10 to 3.25 Å and 2 Y at 3.53 Å", "Au": "4 Zn (2 at 2.62, 1 at 2.63 and 1 at 2.87 Å) and 6 Y at 3.01 to 3.33 Å", "Zn": "4 Au (2 at 2.62, 1 at 2.63 and 1 at 2.87 Å) and 6 Y at 3.10 to 3.25 Å"}, "shortest_distances_of_other_pairs_Å": {"Zn–Zn": 3.71}, "lowest_mixture_of_other_formulas": [{"formula": "Y3Au2Zn4", "space_group": "C2/m", "share_of_atoms": 0.5, "formation_energy_eV_per_atom": -0.635, "structure_is_from": "Alexandria"}, {"formula": "Y3Au4Zn2", "space_group": "Amm2", "share_of_atoms": 0.5, "formation_energy_eV_per_atom": -0.797, "structure_is_from": "the Materials Project"}], "energy_above_that_mixture_meV_per_atom": -34}, "structure": {"cell": {"a": 6.954, "b": 4.52, "c": 7.747}, "sites": [["Y", "4c", 0.0052, 0.25, 0.2112], ["Au", "4c", 0.279, 0.25, 0.9105], ["Zn", "4c", 0.192, 0.25, 0.5797]], "relaxed_in": "r²SCAN", "before_relaxation": {"source": "a calculated one from the Alexandria database", "space_group": "Pnma", "cell": {"a": 6.863, "b": 4.564, "c": 7.941}, "sites": [["Y", "4c", 0.0045, 0.25, 0.2168], ["Au", "4c", 0.2741, 0.25, 0.9116], ["Zn", "4c", 0.2013, 0.25, 0.5811]]}}, "notes_on_the_results": {"notes": ["Another structure of this formula, one built by analogy with a form of YMgAu, in space group P-62m, lies 8 meV per atom above the crystal.", "The relaxed crystal is itself among the listed phases, one built by analogy with a form of CeAuZn.", "No lower state came from starting with parallel or opposed spins."]}, "run_times": {"relaxation_and_ground_state": ["The learned potential PET-MAD, first guess at the structure, which DFT may not use (12 atoms): 16 s on 4 vCPUs (AMD EPYC).", "Our DFT code, r²SCAN single point, 7 runs (12 atoms): from 17 s (144 k-points, light settings) to 57 s (144 k-points, spin-polarised, light settings) on 4 vCPUs (Intel Xeon), summing to 4.1 min.", "Our DFT code, r²SCAN single point, 4 runs: from 8 s (12 atoms, 144 k-points, spin-polarised, light settings) to 51 s (24 atoms, 72 k-points, spin-polarised, light settings) on 16 vCPUs, summing to 94 s.", "Our DFT code, r²SCAN relaxation (12 atoms, 144 k-points, 4 steps): 17 s on 16 vCPUs (Intel Xeon).", "Our DFT code, r²SCAN single point with band energies (12 atoms, 200 k-points, bands at 176 k-points): 22 s on 16 vCPUs (Intel Xeon).", "Our DFT code, r²SCAN single point with density of states (12 atoms, 108 k-points, 864-point k-mesh for the density of states): 16 s on 16 vCPUs (Intel Xeon).", "Our DFT code, r²SCAN+SOC single point with density of states (12 atoms, 108 k-points, 864-point k-mesh for the density of states): 64 s on 16 vCPUs (Intel Xeon).", "Together these used 74 vCPU-minutes."]}}